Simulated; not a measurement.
{"property": "hyperfine couplings of a paramagnetic defect, as ESR and ENDOR would see them", "host": "rutile GeO₂", "formula": "GeO2", "defect": "Ag on a site of Ge", "symbol": "Ag_Ge", "charge": -1, "spin_S": "1", "method": "Every coupling is calculated by DFT, and not measured, in the plane-wave PAW program VASP 6.6.1 (a patched build), with the tensors as in Szász, Hornos, Marsman and Gali (Phys. Rev. B 88, 075202). Each is under its method's name: the screened hybrid HSE06; DD-PBE0, an unscreened hybrid with a share of 1/ε∞ = 0.249 of exact exchange (with ε∞ from r²SCAN in our DFT code); the meta-GGA r²SCAN; or the GGA PBEsol. With less exact exchange a trapped carrier tends to spread further. The cell has 144 sites, on r²SCAN's lattice from our DFT code, with the Γ point alone, a cutoff of 400 eV and the PAW files Ag_sv_GW, Ge_d_GW and O. The starting structure and the spin came from an earlier search over sites, shapes and spins, in r²SCAN and HSE06 in our DFT code. HSE06 relaxed it at that spin, aiming at forces under 0.05 eV/Å. Each method was then made self-consistent at that one structure and spin, from HSE06's orbitals. The contact term includes VASP's perturbative term for the core's polarisation at Ag and O, which VASP finds with a GGA's potential in every method. It leaves out the frozen core's polarisation at Ge. No zero-field splitting is given, since this method can't give one for spins on heavier atoms or on separate anions. The calculation is scalar-relativistic, with no spin–orbit coupling, and so has no g shift and no orbital term. It has no vibrations either. Nuclear spins, moments and abundances are from EasySpin's table, after Stone (IAEA INDC(NDS)-0658 and 0650).", "lab_check": "For transition-metal guests' own nuclei, the method missed its check against 28 measured couplings: HSE06's median error in a coupling's size was 39%, with 8 within 30%. DD-PBE0's was 39%, r²SCAN's 51% and PBEsol's 48%. Even the 16 d³ and d⁵ ions of V to Fe, which have little orbital moment, were all too small in size in HSE06, by 30 to 57%. The 5 d⁷ and d⁸ ions of Co, Ni and Cu, whose orbital term is left out, were all too large, by 15 to 216%. For nuclei other than transition-metal guests' own, the method passed its check against 73 measured couplings of 45 centres: HSE06's median error in a coupling's size was 7%, with 65 within 30%. DD-PBE0's was 7%, r²SCAN's 10% and PBEsol's 19%. HSE06's median error in 16 measured quadrupole couplings' sizes was 8%, and 58 of 71 centres had the point group of their source's model. Signs weren't checked, and many of the measured values were read from abstracts or from others' tables. Another 8 measured centres have no finished calculation.", "known_error": "In tests in HSE06 on a few centres, the largest coupling of the atom with the most spin changed by up to 7% in a cell twice as large (5 centres, in SiC, AlN, Si₃N₄ and HfO₂), by up to 3% with a higher cutoff and finer grids (9 centres), and by under 1% when relaxed further (10). In the first two of those tests, weaker couplings changed by up to 11% and 6%. All of those were at the Γ point. For five more centres in smaller cells of InGaZnO₄, In₂O₃ and ZnO, three of them at a mean-value point, the higher cutoff and finer grids changed none by over 4%. In narrower gaps the spin reaches further, and the errors are larger: for Se⁺ in Si, in PBEsol, 512 sites on a mesh changed the nearest Si's coupling by about 20%, and a weaker one by over a factor of two. Each PAW file was tested on a few small radicals or free ions, against all-electron X2C in PySCF in the same functional, with the coupling's operator by our own code. Each isotope below has VASP's error in a for the worst test with s-like spin, and for the worst with pure p or d spin, whose a comes from polarisation alone, where there was such a test. Those errors are percentages of the all-electron HSE06 value, and a positive one lies on the side away from zero. With p or d spin, much of r²SCAN's and PBEsol's difference from HSE06 in a is this error in the core's treatment, so b and the atoms' spins compare the functionals more fairly. The field gradients weren't tested in that way. Quadrupole couplings of B, Zn, Ga, Ge and In may be somewhat off. Searching 47 defects again, with three times the random moves, found a state that was over 0.1 eV lower at 5 of their 154 stable charges (3%), all in oxides.", "definitions": "Couplings are for H = S·A·I, with the state's whole spin S, and include the sign of the isotope's magnetic moment. The isotropic part a is the contact term. The axial part b is half of the dipolar principal value of largest size, so an axial tensor has a + 2b along its axis and a − b across it. At g = 2, 28.0 MHz splits a line by 1 mT. Vzz is the electric field gradient's principal value of largest size, and η is |Vxx − Vyy|/|Vzz|. In the methods other than HSE06, b and Vzz are from the principal values whose axes lie nearest to HSE06's. An atom's spin is the net spin, in electrons, of all the space that is nearer to it than to any other atom, so a vacancy's is shared among its neighbours. The parts by angular momentum are those within its PAW sphere, which misses much of a diffuse orbital and can take in some of a neighbour's. Places are in Å from the defect's middle. They and the axes are in the Cartesian frame of the primitive cell below. A small v is a vacancy.", "notes": ["Spin lies in the d shell of Ag. Except in high-spin d⁵ and octahedral d³, the missing orbital term can change its couplings by up to a factor of three, or even their sign."], "structure_in_HSE06": {"in_words": "One Ag lies on a 6-fold site of Ge, with 6 O at 2.04 to 2.06 Å.", "atoms_as_element_x_y_z_spin": ["Ag 0.00 0.00 0.00 0.94", "O -1.44 1.45 0.00 0.13", "O 1.45 -1.44 0.00 0.13", "O -0.91 -0.91 -1.61 0.17", "O -0.91 -0.91 1.61 0.17", "O 0.91 0.91 1.61 0.17", "O 0.91 0.91 -1.61 0.17"]}, "spin_on_all_atoms_by_element": {"HSE06": {"Ag": 0.94, "Ge": 0.01, "O": 1.04}, "DD-PBE0": {"Ag": 0.95, "Ge": 0.01, "O": 1.04}, "r²SCAN": {"Ag": 0.9, "Ge": 0.02, "O": 1.09}, "PBEsol": {"Ag": 0.84, "Ge": 0.03, "O": 1.12}}, "isotopes": {"¹⁰⁷Ag": {"I": "1/2", "γ/2π_MHz/T": -1.731, "natural_abundance_percent": 51.839, "tests_on_radicals": {"with pure d spin": {"all_electron_a_in_HSE06_MHz": 108, "VASP's_error_percent": {"HSE06": 2}}, "with s-like spin": {"all_electron_a_in_HSE06_MHz": -1759, "VASP's_error_percent": {"HSE06": 1, "r²SCAN": 1, "PBEsol": 0}}, "VASP's_error_in_b_in_HSE06_percent": 1}}, "¹⁷O": {"I": "5/2", "γ/2π_MHz/T": -5.774, "Q_barn": -0.0256, "natural_abundance_percent": 0.038, "tests_on_radicals": {"with s-like spin": {"all_electron_a_in_HSE06_MHz": -275, "VASP's_error_percent": {"HSE06": 3, "r²SCAN": 15, "PBEsol": 6}}, "with pure p spin": {"all_electron_a_in_HSE06_MHz": -58.8, "VASP's_error_percent": {"HSE06": 5, "r²SCAN": 69, "PBEsol": 19}}, "VASP's_error_in_b_in_HSE06_percent": 2}}, "⁷³Ge": {"I": "9/2", "γ/2π_MHz/T": -1.49, "Q_barn": -0.19, "natural_abundance_percent": 7.73, "tests_on_radicals": {"with s-like spin": {"all_electron_a_in_HSE06_MHz": -209, "VASP's_error_percent": {"HSE06": -3, "r²SCAN": -4, "PBEsol": 0}}, "with pure p spin": {"all_electron_a_in_HSE06_MHz": -60.2, "VASP's_error_percent": {"HSE06": -12, "r²SCAN": -18, "PBEsol": 1}}, "VASP's_error_in_b_in_HSE06_percent": -1}}}, "about_the_shells": "No symmetry was imposed on the runs. The approximate point group has those of the crystal's operations that keep the nearby atoms within 0.07 Å (0.2 Å in a flexible network, if its bonds match), and the main spins and their couplings within 15%, in HSE06 or on a mesh if one was run. Spins and tensors are averaged over it, since the supercell and its k-point often have less symmetry than the defect. Where they split like nuclei by more than that, the group found is too low. A shell is the nuclei of one element that lie about as far from the defect's middle and whose principal values match within about 5% of the largest, by symmetry or by chance. Its values are their mean, and its place, neighbours and axis are those of one of them. Only the defect's own atoms, those with the most spin and the most strongly coupled are given, and none that lies nearly as close to the defect's image in the next cell. The values are for one frozen structure, whose spin can be gathered on fewer atoms than ESR finds. A real centre that hops or tunnels between like distortions shows their average, and one on another of the host's sites may differ.", "approximate_point_group": "D2h", "shells": [{"nucleus": "¹⁰⁷Ag", "count": 1, "role": "the defect's own and the one with the most spin in HSE06", "place_Å": "0.00 0.00 0.00", "neighbours": "6 O at 2.04 to 2.06 Å", "spin_on_each_atom": {"HSE06": 0.944, "DD-PBE0": 0.947, "r²SCAN": 0.896, "PBEsol": 0.841}, "spin_in_its_sphere_in_HSE06": {"s": -0.008, "p": -0.011, "d": 0.979, "f": -0.001}, "isotropic_a_MHz": {"HSE06": 92.6, "DD-PBE0": 93.2, "r²SCAN": 82.3, "PBEsol": 45.9}, "core's_part_of_a_in_HSE06_MHz": 20.5, "axial_b_MHz": {"HSE06": 3.11, "DD-PBE0": 3.11, "r²SCAN": 2.68, "PBEsol": 2.59}, "principal_values_in_HSE06_MHz": [98.8, 91.0, 88.1], "axis_of_b_in_HSE06": "0.71 0.71 0.00"}, {"nucleus": "¹⁷O", "count": 2, "place_Å": "-1.44 1.45 0.00", "from_the_nearest_atom_with_the_most_spin_Å": 2.04, "neighbours": "2 Ge at 1.82 Å and 1 Ag at 2.04 Å", "spin_on_each_atom": {"HSE06": 0.133, "DD-PBE0": 0.133, "r²SCAN": 0.135, "PBEsol": 0.134}, "spin_in_its_sphere_in_HSE06": {"s": 0.014, "p": 0.114}, "isotropic_a_MHz": {"HSE06": -57.9, "DD-PBE0": -57.9, "r²SCAN": -59.6, "PBEsol": -56.2}, "core's_part_of_a_in_HSE06_MHz": 8.77, "axial_b_MHz": {"HSE06": -11.7, "DD-PBE0": -11.7, "r²SCAN": -11.7, "PBEsol": -10.9}, "principal_values_in_HSE06_MHz": [-81.3, -46.4, -46.0], "axis_of_b_in_HSE06": "0.71 -0.71 0.00", "quadrupole_coupling_eQVzz/h_MHz": {"HSE06": 8.23, "DD-PBE0": 8.21, "r²SCAN": 8.06, "PBEsol": 8.12}, "η_in_HSE06": 0.16}, {"nucleus": "¹⁷O", "count": 4, "place_Å": "-0.91 -0.90 1.61", "from_the_nearest_atom_with_the_most_spin_Å": 2.06, "neighbours": "2 Ge at 1.82 to 1.84 Å and 1 Ag at 2.06 Å", "spin_on_each_atom": {"HSE06": 0.169, "DD-PBE0": 0.169, "r²SCAN": 0.172, "PBEsol": 0.171}, "spin_in_its_sphere_in_HSE06": {"s": 0.011, "p": 0.148}, "isotropic_a_MHz": {"HSE06": -41.6, "DD-PBE0": -41.5, "r²SCAN": -43.2, "PBEsol": -34.9}, "core's_part_of_a_in_HSE06_MHz": 12.0, "axial_b_MHz": {"HSE06": -15.2, "DD-PBE0": -15.1, "r²SCAN": -15.2, "PBEsol": -14.5}, "principal_values_in_HSE06_MHz": [-71.9, -26.6, -26.2], "axis_of_b_in_HSE06": "-0.38 -0.38 0.85", "quadrupole_coupling_eQVzz/h_MHz": {"HSE06": 8.23, "DD-PBE0": 8.21, "r²SCAN": 8.01, "PBEsol": 8.06}, "η_in_HSE06": 0.43}, {"nucleus": "¹⁷O", "count": 2, "place_Å": "-3.10 3.10 0.00", "from_the_nearest_atom_with_the_most_spin_Å": 4.38, "neighbours": "3 Ge at 1.86 to 1.90 Å", "spin_on_each_atom": {"HSE06": 0.015, "DD-PBE0": 0.015, "r²SCAN": 0.017, "PBEsol": 0.019}, "spin_in_its_sphere_in_HSE06": {"s": 0.002, "p": 0.012}, "isotropic_a_MHz": {"HSE06": -6.83, "DD-PBE0": -6.81, "r²SCAN": -8.65, "PBEsol": -9.96}, "core's_part_of_a_in_HSE06_MHz": 0.92, "axial_b_MHz": {"HSE06": -1.38, "DD-PBE0": -1.37, "r²SCAN": -1.54, "PBEsol": -1.62}, "principal_values_in_HSE06_MHz": [-9.6, -5.45, -5.44], "axis_of_b_in_HSE06": "0.71 -0.71 0.00", "quadrupole_coupling_eQVzz/h_MHz": {"HSE06": 7.75, "DD-PBE0": 7.74, "r²SCAN": 7.59, "PBEsol": 7.59}, "η_in_HSE06": 0.09}, {"nucleus": "⁷³Ge", "count": 2, "place_Å": "0.00 0.00 2.91", "from_the_nearest_atom_with_the_most_spin_Å": 2.91, "neighbours": "6 O at 1.82 to 1.93 Å", "spin_on_each_atom": {"HSE06": -0.002, "DD-PBE0": -0.002, "r²SCAN": -0.002, "PBEsol": 0.0}, "spin_in_its_sphere_in_HSE06": {"s": -0.003, "p": -0.001}, "isotropic_a_MHz": {"HSE06": 5.25, "DD-PBE0": 5.22, "r²SCAN": 5.18, "PBEsol": 4.21}, "axial_b_MHz": {"HSE06": -0.06, "DD-PBE0": -0.06, "r²SCAN": -0.08, "PBEsol": -0.13}, "principal_values_in_HSE06_MHz": [5.37, 5.26, 5.12], "axis_of_b_in_HSE06": "0.71 0.71 0.00", "quadrupole_coupling_eQVzz/h_MHz": {"HSE06": -29.9, "DD-PBE0": -29.9, "r²SCAN": -28.0, "PBEsol": -27.0}, "η_in_HSE06": 0.17}, {"nucleus": "¹⁷O", "count": 8, "place_Å": "-1.38 -3.10 2.89", "from_the_nearest_atom_with_the_most_spin_Å": 4.46, "neighbours": "3 Ge at 1.87 to 1.90 Å", "spin_on_each_atom": {"HSE06": 0.007, "DD-PBE0": 0.007, "r²SCAN": 0.008, "PBEsol": 0.01}, "spin_in_its_sphere_in_HSE06": {"p": 0.006}, "isotropic_a_MHz": {"HSE06": -1.06, "DD-PBE0": -1.06, "r²SCAN": -1.41, "PBEsol": -1.22}, "core's_part_of_a_in_HSE06_MHz": 0.49, "axial_b_MHz": {"HSE06": -0.74, "DD-PBE0": -0.73, "r²SCAN": -0.88, "PBEsol": -0.97}, "principal_values_in_HSE06_MHz": [-2.54, -0.35, -0.29], "axis_of_b_in_HSE06": "0.24 0.82 -0.52", "quadrupole_coupling_eQVzz/h_MHz": {"HSE06": 8.08, "DD-PBE0": 8.07, "r²SCAN": 7.88, "PBEsol": 7.82}, "η_in_HSE06": 0.15}, {"nucleus": "⁷³Ge", "count": 4, "place_Å": "2.23 -2.23 1.44", "from_the_nearest_atom_with_the_most_spin_Å": 3.46, "neighbours": "6 O at 1.82 to 1.92 Å", "spin_on_each_atom": {"HSE06": 0.002, "DD-PBE0": 0.002, "r²SCAN": 0.002, "PBEsol": 0.004}, "spin_in_its_sphere_in_HSE06": {"p": 0.001, "d": 0.001}, "isotropic_a_MHz": {"HSE06": -0.83, "DD-PBE0": -0.83, "r²SCAN": -1.91, "PBEsol": -3.86}, "axial_b_MHz": {"HSE06": -0.19, "DD-PBE0": -0.19, "r²SCAN": -0.19, "PBEsol": -0.21}, "principal_values_in_HSE06_MHz": [-1.21, -0.66, -0.64], "axis_of_b_in_HSE06": "0.36 -0.36 0.86", "quadrupole_coupling_eQVzz/h_MHz": {"HSE06": 30.4, "DD-PBE0": 30.5, "r²SCAN": 28.7, "PBEsol": 27.9}, "η_in_HSE06": 0.48}, {"nucleus": "⁷³Ge", "count": 4, "place_Å": "-2.20 -2.20 1.45", "from_the_nearest_atom_with_the_most_spin_Å": 3.44, "neighbours": "6 O at 1.84 to 1.92 Å", "spin_on_each_atom": {"HSE06": 0.001, "DD-PBE0": 0.001, "r²SCAN": 0.001, "PBEsol": 0.002}, "spin_in_its_sphere_in_HSE06": {"d": 0.001}, "isotropic_a_MHz": {"HSE06": 0.47, "DD-PBE0": 0.46, "r²SCAN": 0.07, "PBEsol": -0.69}, "axial_b_MHz": {"HSE06": -0.12, "DD-PBE0": -0.12, "r²SCAN": -0.12, "PBEsol": -0.14}, "principal_values_in_HSE06_MHz": [0.63, 0.55, 0.23], "axis_of_b_in_HSE06": "0.68 0.68 0.29", "quadrupole_coupling_eQVzz/h_MHz": {"HSE06": 11.2, "DD-PBE0": 11.2, "r²SCAN": 10.4, "PBEsol": 10.3}, "η_in_HSE06": 0.76}], "agreement_between_methods": {"about": "Each is against HSE06. The overlap is 1 − Σ|s − s′|/Σ(|s| + |s′|) over all atoms, and is 1 where their spins are the same. The counts and the mean are over the shells above that have a principal value of 5 MHz or more in HSE06, and the mean is of the changes' sizes, in the principal value whose axis lies nearest to that of HSE06's largest. DD-PBE0 has nearly HSE06's share of exact exchange in this host, so their agreement is little test.", "DD-PBE0": {"overlap_of_the_atoms'_spins": 1.0, "shells_with_the_same_sign_of_a": "5 of 5", "same_strongest_shell": true, "mean_change_in_the_largest_principal_value_percent": 0}, "r²SCAN": {"overlap_of_the_atoms'_spins": 0.98, "shells_with_the_same_sign_of_a": "5 of 5", "same_strongest_shell": true, "mean_change_in_the_largest_principal_value_percent": 8}, "PBEsol": {"overlap_of_the_atoms'_spins": 0.95, "shells_with_the_same_sign_of_a": "5 of 5", "same_strongest_shell": false, "mean_change_in_the_largest_principal_value_percent": 24}}, "host_crystal": {"space_group": "P4_2/mnm", "primitive_cell_Å": ["0.0000 0.0000 2.8701", "4.4116 0.0000 0.0000", "0.0000 4.4116 0.0000"], "supercell_matrix": [[3, 0, 2], [-3, 2, 0], [-3, 0, 2]], "nearest_image_Å": 12.3}, "run_times": ["a rough start in PBEsol or PBEsol+U, an HSE06 relaxation, and the couplings in HSE06 and then in the three other methods, in VASP (144 atoms): 4,037 s on 16 vCPUs (AMD EPYC)."]}